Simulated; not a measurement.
{"formula": "MgZn4O5", "space_group": "P3m1", "property": "point defect", "of": {"defect": "Li on Zn's site", "site": ["Zn", "1a", 0, 0, 0.3981]}, "method": {"name": "r²SCAN supercell at one k-point, searched from several starting structures in PBEsol, corrected for its size, and set against HSE06's band edges", "program": "VASP 6.6.1, with our DFT code for the band edges and the permittivity, and pydefect 0.10.1 for the correction", "known_error": "Twenty-four acceptors' levels were 0.26 eV from measured ones on average, and mostly too deep; formation energies were 0.5 eV off for Schottky and Frenkel pairs, nearly all in halides, and a like calculation of neutral oxygen vacancies was 0.8 eV off."}, "notes": ["The remaining notes are on the crystal's structure and ground state.", "The gap of an oxide of Zn, Cd, In or tetravalent Sn in r²SCAN is often half the real one."], "caution": "Some of these results are doubtful; see the notes after them.", "values": {"host_band_gap_eV": 2.73, "stable_charges": [0, -1], "further_charges_may_be_stable": true, "transition_levels": [{"charges": "0/-1", "above_valence_band_eV": null, "below_conduction_band_eV": null}], "formation_energy_with_fermi_level_at_valence_band_top_eV": {"0": null, "-1": 2.0}, "formation_energy_with_fermi_level_in_mid_gap_eV": 0.64, "growth_for_these_energies": {"favours_the_defect": "most", "chemical_potentials_from_elements_at_0_K_eV": {"Li": -2.47, "Zn": -2.17}, "in_equilibrium_with": ["the phases into which the crystal would decompose, in its place", "O₂ gas at 1000 K and 1 bar", "solid ZnO from the Materials Project", "solid Li₁₀Zn₄O₉ from the Materials Project"]}}, "structure": {"cell": {"a": 3.245, "c": 25.895}, "sites": [["Mg", "1a", 0, 0, 0], ["Mg", "1a", 0, 0, 0.1993], ["Zn", "1a", 0, 0, 0.3981], ["Zn", "1a", 0, 0, 0.5985], ["Zn", "1a", 0, 0, 0.799], ["Zn", "1b", "1/3", "2/3", 0.0984], ["Zn", "1b", "1/3", "2/3", 0.2978], ["Zn", "1b", "1/3", "2/3", 0.4983], ["Zn", "1b", "1/3", "2/3", 0.6988], ["Zn", "1b", "1/3", "2/3", 0.8992], ["O", "1a", 0, 0, 0.1229], ["O", "1a", 0, 0, 0.3215], ["O", "1a", 0, 0, 0.522], ["O", "1a", 0, 0, 0.7224], ["O", "1a", 0, 0, 0.9235], ["O", "1b", "1/3", "2/3", 0.0221], ["O", "1b", "1/3", "2/3", 0.2214], ["O", "1b", "1/3", "2/3", 0.4218], ["O", "1b", "1/3", "2/3", 0.6222], ["O", "1b", "1/3", "2/3", 0.8227]], "relaxed_in": "r²SCAN", "starting_structure": "a calculated one from the Materials Project"}, "ground_state": {"method": "r²SCAN", "program": "our DFT code", "energy_above_hull_meV_per_atom": 22, "magnetic_order": "none"}, "notes_on_the_results": {"notes": ["Charges from +1 to −1 were calculated, in a supercell of 180 atoms whose images lie 9.7 Å apart. There, at one mean-value k-point, away from Γ, VASP relaxed ten defect structures with PBEsol, and then, with r²SCAN, the best at each charge that the defect held. A relaxation stops, often at its first step in the second functional, once it is predicted to gain under 4 meV more in the first or 8 meV in the second, and that gain is counted. One that runs out of steps may have up to 50 meV left. The size correction (after Kumagai and Oba) uses a static permittivity of 8.1 to 8.7 by axis. Of three sites it is on the one that is lowest at a charge of −1, by 0.04 and 0.18 eV in PBEsol. Its other charges were started only there, and on another site its levels may differ. Of the eight sites that Zn has, only three were calculated.", "Aligned by the mean electrostatic potential, HSE06's valence-band top lies 0.92 eV below r²SCAN's, and its conduction-band bottom 0.35 eV above r²SCAN's, whose gap is 1.45 eV with the supercell's settings. Unless it is said below, a deep level stays put while those edges move, so its depth changes by that edge's shift.", "The level (0/−1) isn't settled: at a charge of 0, the search for a trapped hole found only one that has at most a quarter of its orbital on any one atom, and whose depth this method can't give. Such a carrier can still be a small polaron that one atom shares with its neighbours. By r²SCAN or r²SCAN+rVV10, with the self-interaction taken out, most that we examined had over two thirds of their orbital on seven atoms. It isn't known whether the defect can turn positive.", "At a charge of −1, it has 4 O at 1.96 to 1.99 Å, where Zn had 4 O at 1.97 Å.", "These energies put the crystal 22 meV per atom above its competing phases of other formulas, which is within the functional's error, so it is taken as level with them, which narrows the chemical potentials' range or fixes them.", "These further numbers aren't settled. A state at a charge of 0 isn't counted, since a carrier might trap itself more deeply. If it is counted, then by r²SCAN's own states, at +1, 0 and −1, (0/−1) lies 0.08 eV above the valence-band top. A carrier in a wide orbital is counted from its band edge there, and moves with it from r²SCAN to HSE06. The energy of a hole in a wide orbital depends on the cell. At its one k-point, the perfect crystal's highest filled level lies 0.07 eV below the valence-band top. At a charge of 0 the search for a trapped hole found one that is bound by 0.49 eV, but only 19% of it lies on its leading atom. The distortion that traps the hole costs 0.36 eV, so that its light would peak at 1.87 eV.", "These numbers aren't settled, and are only for information. With the Fermi level at the valence-band top, the formation energy came out at 1.75 eV or less at a charge of 0. A bound isn't a run's energy, but that of the next charge with a weakly bound carrier added.", "With the Fermi level at the valence-band top, the formation energy is 2.09 eV at a charge of +1. By these runs that charge is never stable, and in a larger cell the defect may not keep it.", "O₂ is taken as no richer than at 1000 K and 1 bar, and all else is at 0 K. With the Fermi level less than 0.72 eV below the conduction-band bottom its energy is below zero, so it would form until it had pushed the Fermi level back.", "Only the nearest neighbours are listed, so longer bonds may be left out. HSE06 often makes so wide a gap too narrow, by a few tenths of an eV or, in the widest, by over 2 eV, so levels may lie further from one edge or both than is given, and one just inside the true gap may be missed. The edges' error also passes into the formation energies of charged states, and of those with a shallow or localised carrier."]}, "run_times": {"this_property": ["Our DFT code, r²SCAN single point (20 atoms, 49 k-points): 9 s on 4 vCPUs (AMD EPYC).", "Our DFT code, HSE06 single point (20 atoms, 144 k-points): 2.2 min on 16 vCPUs (AMD EPYC).", "Our DFT code, r²SCAN single point with band energies (20 atoms, 144 k-points, bands at 4 k-points): 19 s on 4 vCPUs (AMD EPYC).", "Our DFT code, r²SCAN DFPT Γ-point phonons, permittivity and Born charges with their ground state (20 atoms, 144 k-points, further k-points of its own for the field's response): 92 s on 16 vCPUs (AMD EPYC).", "pydefect, finite-size charge corrections, 17 runs: 2 to 13 s each on 4 vCPUs, summing to 78 s.", "Its runs, timed or not, include those on the perfect crystal, and any on an element, but not those behind its hull of competing phases."]}}